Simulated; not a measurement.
{"formula": "PbSiF6", "space_group": "R-3m", "property": "refractive index and optical absorption", "method": {"name": "r²SCAN with spin–orbit coupling, by independent particles, with the shift that would give HSE06's gap without the coupling, and without excitons, local fields or phonons", "program": "dft", "known_error": "In our tests it missed 15 measured gaps of compounds of Tl, Pb or Bi by 0.4 eV on average, mostly too low, and eight refractive indices were 4% too high."}, "notes": ["Each transition is smeared by 0.1 eV, which limits how well an onset is placed.", "In our tests on five halides of Tl or Pb, HSE06's gap with the coupling was 0.4 to 1.0 eV narrower than the measured one.", "The remaining notes are on the crystal's structure and ground state.", "Without spin–orbit coupling, the gap in r²SCAN of a halide of Tl or Pb is typically about 10% too narrow.", "With spin–orbit coupling a gap in r²SCAN is usually too narrow, so it needn't be nearer the real one than the gap without."], "structure": {"cell": {"a": 7.047, "c": 6.727}, "sites": [["Pb", "3a", 0, 0, 0], ["Si", "3b", 0, 0, 0.5], ["F", "18h", 0.1119, 0.8881, 0.649]], "relaxed_in": "r²SCAN", "starting_structure": "a calculated one, made by putting other elements into a structure from the Materials Project or the Crystallography Open Database and relaxing it with the learned potential PET-OMat"}, "values": {"refractive_index_at_long_wavelengths": 1.62, "electronic_permittivity": 2.64, "refractive_index_at_589_nm": 1.64, "refractive_index_at_589_nm_by_polarisation": {"across c": 1.63, "along c": 1.67}, "birefringence_at_long_wavelengths": 0.036, "birefringence_at_589_nm": 0.038, "abbe_number": 54, "onset_of_direct_absorption_at_1_per_μm_eV": 7.05, "onset_above_band_gap_eV": 0.19, "onset_of_direct_absorption_at_10_per_μm_eV": 7.05, "direct_absorption_at_589_nm_per_μm": 0, "efficiency_of_an_ideal_solar_cell_0.5_μm_thick_by_direct_absorption_percent": 0.0}, "ground_state": {"method": "r²SCAN", "program": "dft", "energy_above_hull_meV_per_atom": 0, "magnetic_order": "none"}, "notes_on_the_results": {"notes": ["Every transition is moved up by 0.98 eV, which without the coupling would make the least direct gap 7.93 eV, as in HSE06. The coupling narrows r²SCAN's least direct gap by 0.88 eV, to 6.07 eV, which the shift makes 7.05 eV. It narrows r²SCAN's band gap by 0.83 eV, and the same change turns the 7.69 eV in HSE06 into 6.86 eV.", "Up to 14 eV, the mean ε₂, smoothed by 0.1 eV, has peaks of 3.6 at 7.4 eV, 3.8 at 9.4 eV and 0.74 at 13.8 eV.", "Without the coupling, by the same functional and shift, absorption would reach 1 per μm at 7.93 eV, which is 0.24 eV above its band gap of 7.69 eV; the index at 589 nm would be 1.62; the Abbe number would be 62.4; a film's efficiency would be 0.0%."]}, "run_times": {"this_property": ["r²SCAN single point, 2 runs (8 atoms): 4 s (100 k-points) and 6 s (432 k-points) on 4 vCPUs.", "HSE06 single point with band energies (8 atoms, 54 k-points, bands at 3 k-points): 8 s on 16 vCPUs (Intel Xeon).", "r²SCAN+SOC single point with band energies (8 atoms, 100 k-points, with a search for the band edges over many further k-points): 5 s on 16 vCPUs (AMD EPYC).", "r²SCAN+SOC single point with independent-particle optics (8 atoms, 176 k-points, 22,000-point k-mesh for the optics, 112 bands): 6.3 min on 16 vCPUs (AMD EPYC).", "r²SCAN single point with independent-particle optics (8 atoms, 176 k-points, 22,000-point k-mesh for the optics, 56 bands): 44 s on 16 vCPUs (AMD EPYC).", "r²SCAN single point with independent-particle optics (8 atoms, 160 k-points, 56 bands, k·p interpolation between the k-points): 21 s on 4 vCPUs (Intel Xeon).", "Together these used 2.0 vCPU-hours."]}}